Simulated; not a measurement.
{"formula": "ThH2I2", "space_group": "R-3m", "property": "orbital make-up of the electronic states", "method": {"name": "r²SCAN+rVV10, with Löwdin's projections of the states", "program": "our DFT code", "known_error": "In our tests on 61 crystals, our DFT code and VASP agreed within 0.05 eV on a centre and 1 point on a share nine times in ten, but another choice of orbitals often changes a share by 10 to 60% of itself, and typically moves a centre by 0.1 eV, or by 0.3 for an early metal's d and 0.7 for a metal's p."}, "notes": ["Our DFT code projects the states on free atoms' orbitals, made orthogonal by Löwdin's method, and our own script averages over energy, so counts and shares are approximate.", "A shell's centre is the mean energy of the middle 80% of its filled states, over all its element's atoms, and its marks are the means around their 10% and 90% points. Its count includes its share of the bonds, so a formally empty shell has one too.", "Energies are from the valence-band top, and states are counted down to −12 eV, or −17 for Th 6d and I 5p. A shell may have gaps between its marks, so its centre is a mean and needn't be a level. Weight in a distant band can pull a mark far out, and the centre too.", "The shares of the highest filled and the lowest empty state are means over any states that are degenerate with them. Those within 0.3 eV can differ, since a flatter band nearby can outweigh that state.", "In reality the 5f states of Th are much changed by spin–orbit coupling and by correlation, which are left out, so their figures are only a rough guide.", "The rest of the states lies in shells that aren't named, such as most elements' outer s, or in no orbital, as between the atoms. Most metals' empty p shells aren't projected on, so their neighbours' counts and shares take in part of that weight.", "The d shell of Th is wide enough to take in part of the neighbours' states, so its weight in the filled states can be too high.", "The f shell of Th is empty in the free atom, so its count is mixed in from other states, and its weight in the filled states depends much on the projection.", "r²SCAN puts the empty f levels of Th too low, so their share of the lowest empty states can be too high.", "These states are calculated without spin–orbit coupling, which would split I 5p, Th 5f and Th 6d.", "The remaining notes are on the crystal's structure and ground state.", "The gap in r²SCAN+rVV10 is typically 20 to 30% too narrow, by our tests.", "With spin–orbit coupling a gap in r²SCAN+rVV10 is usually too narrow, so it needn't be nearer the real one than the gap without."], "values": {"filled_shells": {"Th 6d": {"electrons_per_atom": 2.4, "centre_eV": null, "lower_mark_eV": null, "upper_mark_eV": -0.8}, "Th 5f": {"electrons_per_atom": 0.7, "centre_eV": -1.26, "lower_mark_eV": -3.3, "upper_mark_eV": -0.4}, "H 1s": {"electrons_per_atom": 1.1, "centre_eV": -2.95, "lower_mark_eV": -4.8, "upper_mark_eV": -0.7}, "I 5p": {"electrons_per_atom": 5.1, "centre_eV": -1.56, "lower_mark_eV": -3.2, "upper_mark_eV": -0.5}}, "shares_within_0.3_eV_of_the_valence_band_top_percent": {"I 5p": 86, "Th 5f": 9, "Th 6d": 2, "H 1s": 1, "the rest": 1}, "shares_within_0.3_eV_of_the_conduction_band_bottom_percent": {"Th 6d": 53, "Th 5f": 39, "I 5p": 5, "the rest": 3}, "shares_of_the_highest_filled_state_percent": {"I 5p": 89, "Th 5f": 10, "the rest": 1}, "shares_of_the_lowest_empty_state_percent": {"Th 6d": 86, "I 5p": 13, "the rest": 1}}, "structure": {"cell": {"a": 3.957, "c": 26.714}, "sites": [["Th", "3a", 0, 0, 0], ["H", "6c", 0, 0, 0.3179], ["I", "6c", 0, 0, 0.4235]], "relaxed_in": "r²SCAN+rVV10", "starting_structure": "a calculated one from the Alexandria database"}, "ground_state": {"method": "r²SCAN+rVV10", "program": "our DFT code", "energy_above_hull_meV_per_atom": 14, "magnetic_order": "none"}, "notes_on_the_results": {"notes": ["Part of Th 6d lies far down, among the s bands, which pull its lower mark down to −7.7 eV, and can pull its centre too, which comes out at −2.84 eV, so neither is given as a value.", "The remaining notes are on the crystal's structure and ground state.", "The crystal lies 14 meV per atom above another structure of this formula, one from our own calculations in space group P-3m1."]}, "run_times": {"this_property": ["Our DFT code, r²SCAN+rVV10 single point with density of states (5 atoms, 8×8×8 k-mesh, 16×16×16 k-mesh for the density of states): 12 s on 16 vCPUs (AMD EPYC)."]}}